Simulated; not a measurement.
{"material": "amorphous SiO₂/largely crystalline HfO₂ with an oxide layer of 75% Al and 25% Ba", "family": "dipole layers between amorphous silica and largely crystalline hafnia", "design": {"dopant": "Ba", "codopant": "Al", "share": 75}, "added_cations_1e14_per_cm2": {"Al": 5.44, "Ba": 1.81}, "method": "Learned potentials made this structure. NEP89 quenched the two films, and PET-MAD relaxed them, and then, with every mass set to 25 u, melted the middle of the stack at 5000 K, held it at 3200 K for 4.5 ps, cooled it to 1400 K in 9 ps and then to 100 K, and relaxed it. r²SCAN in our DFT code at 500 eV (PAW, Γ point, dipole correction) then relaxed it for up to 12 steps, towards 0.12 eV/Å. Atoms tagged 0 stayed where the potentials put them, and those tagged 2 moved as one body. The undoped stacks' and crystalline oxides' values were calculated beforehand in our DFT code, with the same PAW files. A threshold shift is the vacuum step of a blank, which is the same stack with a layer of HfO₂, less this stack's.", "check_against_measurements": {"summary": "This method missed its check against measured shifts twice. At first, against the stack with no layer, only three of La, Al, Y, Mg and Sc had the right sign, where four were asked. The blank was brought in after that, and Ti, Ta, Sr and three lanthanides were tried, the last with Y standing in for them in the melt. Differences between layers were then 0.32 V off (root mean square), where 0.25 was allowed and predicting no change gives 0.44. Against the blank, ten of the 11 shifts were too negative, and two of the three measured as positive weren't reproduced. The most negative shift was about twice the largest reported for it, and for the four new elements with negative measured shifts, differences were no better than predicting none. So the check supports a large change's direction, and not its size. Most measured doses are unknown, and two values are inferred from abstracts. The other elements, and the gap, thickness and energy, are unchecked.", "properties": {"threshold shift": {"bar": "missed, with differences between layers 0.32 V off, where 0.25 was allowed and predicting no change gives 0.44, and two of three measured positive shifts not reproduced", "least_change_taken_as_resolved": "0.75 V"}}}, "limits": "There is no silicon channel, gate metal or fixed charge, and the layer was put at the interface by hand. The potentials have no explicit long-range electrostatics. PET-MAD's energies favour large dipoles more than r²SCAN's do, so it probably exaggerates differences between layers. The slab's free faces can set its gap. The melt's height is fixed by an assumed volume for each oxide, which the added thickness mostly repeats.", "zero_of_the_shifts": "The blank only adds HfO₂ to HfO₂, which should shift nothing, yet its vacuum step lies 0.26 ± 0.05 V from that of the stack with no layer, for an unknown cause. So the zero of these shifts is unsure by about that much, and those from the blank were mostly more negative than the measured ones.", "cells": 127, "threshold_shift_V": {"mean": -0.43, "standard_error": 0.08}, "added_thickness_angstrom": {"mean": 2.224, "standard_error": 0.023}, "slab_gap_r2SCAN_plus_HSE06_opening_eV": {"mean": 4.964, "standard_error": 0.056}, "energy_per_cation_from_crystalline_oxide_eV": {"mean": -0.26, "standard_error": 0.029}, "single_cells_shifts_V": [-0.39, -0.08, -0.22, -0.68, -1.76, 0.23, -0.07, -0.51, -2.03, -0.8, 0.6, -0.03, -1.89, -0.29, -1.01, 0.66, 0.02, 0.54, -1.16, 0.39, -0.15, 0.9, -0.1, -0.65, -0.72, 0.6, -1.05, -0.74, -1.51, 1.23, 0.57, -0.35, -1.14, 0.91, -0.24, -1.4, -0.23, -0.35, -0.35, -1.9, -0.24, -0.06, -0.56, -1.35, 0.06, 1.02, -0.82, -0.95, 0.51, -0.92, -0.64, -0.77, -0.81, -0.67, 1.18, -0.24, -0.87, -0.69, -0.11, 0.05, -0.26, -1.79, -0.77, -0.3, -1.53, -1.73, -0.43, -0.84, 1.8, -0.74, -1.24, 0.34, 0.24, -0.43, 0.42, 0.52, -2.09, -0.81, -1.17, -0.24, -0.7, -0.8, -0.04, -0.11, -1.26, -0.72, 1.43, 0.23, -0.19, 0.31, 0.26, -2.87, 0.41, -1.48, 0.64, -1.0, 0.79, 0.66, -1.39, -1.28, -3.01, -2.78, 1.72, -0.25, -1.77, -0.06, -0.75, -0.76, -1.21, -1.26, -1.54, 0.06, -0.91, 0.14, -0.05, -1.18, -0.55, 0.9, -1.14, -0.78, -0.29, 1.84, -0.6, -0.06, -0.16, 0.29, -0.29], "report": "Means over 127 cells, each ± its standard error. Learned potentials melted, quenched and relaxed them, and r²SCAN relaxed their middles further.\nLeft out: 1 because an atom of the melt reached an outer face.\nThreshold shift from the blank: −0.43 ± 0.08 V. Single cells scatter by 0.90 V, with quartiles of −0.94, −0.35 and +0.06 V.\nThat is a dipole of −0.16 ± 0.03 D for each added cation, counted positive where the hafnia's side is positive.\nFrom the stack with no layer, the shift would be −0.17 ± 0.08 V. The check against measurements didn't settle which zero is better.\nFormal ionic charges on the same atoms, with no electronic screening, would give −0.68 ± 0.29 V from the blank.\nIn 4 of the cells, HSE06 at fixed atoms moves the shift by −0.00 ± 0.01 V. That isn't included.\nMeasured with Al alone, in other stacks: +40 mV for each 10¹⁴/cm² (Suarez-Segovia et al., IEEE Electron Device Letters), and +0.12 V for 0.56 nm of its oxide (Zheng et al., IEEE Transactions on Electron Devices, 2022).\nNo measured shift was compared for Ba.\nAl: effective coordination number 4.1, with Al–O bonds of 1.78 Å. Of its oxygens, 39% also bind Si and 58% Hf. Its depths have a standard deviation of 1.8 Å.\nBa: effective coordination number 5.6, with Ba–O bonds of 2.74 Å. Of its oxygens, 54% also bind Si and 48% Hf. Its depths have a standard deviation of 1.4 Å.\nAgainst the stack with no layer, Si–O–Si bridges change by −1.5 ± 0.2 a cell, and oxygens on just one Si by +3.0 ± 0.4. Against the blank, whose HfO₂ itself opens about two bridges, they change by +0.6 ± 0.2 and −1.1 ± 0.4.\nThickness added to the stack with no layer: +2.22 ± 0.02 Å. The melt was held 2.23 Å taller, by an assumed 30.7 Å³ for each added cation with its oxygen, so this thickness mostly repeats an input.\nGap of the whole slab: 4.96 ± 0.06 eV, against 5.09 in the blank. It is r²SCAN's mean of 3.89 eV, plus the 1.07 eV that HSE06 adds in 4 of the cells.\nIn r²SCAN the highest filled state lies 95% on O, with 23% in the two unmelted outer layers. In r²SCAN the lowest empty state lies 47% on O, 44% on Hf, 6% on Si, with 65% in the two unmelted outer layers. A state's shares are as our DFT code divides it among the atoms, and another division would give other shares.\nEnergy to take in a cation from Al₂O₃ (space group 167, relaxed in r²SCAN in VASP) and BaO (space group 225, relaxed in r²SCAN in VASP): −0.26 ± 0.03 eV. It includes what the fast quench leaves in the glass.\nr²SCAN's root mean square force on the melted atoms was 0.19 eV/Å before it relaxed them. The largest force left in a cell has a median of 0.10 eV/Å, and is at most 1.40.", "run_times": ["melt and quench of 2 cells with the learned potential PET-MAD, 64 runs (163 atoms): 2,420 to 5,878 s each on 4 vCPUs (AMD EPYC, Intel Xeon).", "r²SCAN relaxation in our DFT code, 127 runs (163 atoms): 106 to 1,000 s each on 16 vCPUs (AMD EPYC, Intel Xeon).", "HSE06 single point in our DFT code, 4 runs (163 atoms): 404 to 1,352 s each on 16 vCPUs (AMD EPYC, Intel Xeon)."]}